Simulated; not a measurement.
{"formula": "Ca5Sb2As2", "space_group": "Cmce", "property": "surface energy and band edges", "of": {"face": "(1 1 0)", "termination": "half a plane of Ca, with Ca at 0.13 Å and Sb at 0.88 Å beneath it as cut"}, "method": {"name": "r²SCAN+rVV10 on a slab, with HSE06 for the band edges that are marked so", "program": "dft", "known_error": "In our tests on ten faces, ionisation energies were on average 0.4 eV off in HSE06 and 0.8 in r²SCAN, and up to 1.1 and 1.7 too low (MgO), and seven faces' affinities 0.3 and 0.4 eV off on average, and up to 0.9 and 1.2; the surface energy is untested."}, "notes": ["The band edges given are the crystal's own.", "The surface stress is rough: in our test on one face of a metal, it went from 0.8 to 1.9 N/m with the mesh and the thickness.", "The cut leaves half of one plane on each side, and a face that ends in a whole plane can have very different values.", "The cut breaks 10.0 Ca–As (2.99 to 3.10 Å), 8.6 Ca–Sb (3.13 to 3.36 Å) and 1.4 Sb–Sb (2.82 Å) bonds per nm², for the two new faces together.", "The slab is bare and stoichiometric. A learned potential (PET-OMat) chose its cut and starting positions, from which r²SCAN+rVV10 relaxed it, with its middle held. A reconstruction may have been missed.", "The values leave out spin–orbit coupling."], "caution": "Some of these results are doubtful; see the notes after them.", "values": {"surface_energy_J_per_m2": 0.88, "ionisation_energy_eV": 3.51, "electron_affinity_eV": 3.07, "ionisation_energy_hse06_eV": 3.59, "electron_affinity_hse06_eV": 2.85, "work_function_eV": 3.69, "gap_at_face_eV": 0.0, "tensile_surface_stress_averaged_over_directions_N_per_m": 1.0, "outer_atoms_move_out_from_slab_middle_A": {"Ca": 0.01}}, "structure": {"cell": {"a": 15.677, "b": 7.915, "c": 7.961}, "sites": [["Ca", "4a", 0, 0, 0], ["Ca", "16g", 0.1527, 0.171, 0.3383], ["Sb", "8f", 0, 0.1252, 0.626], ["As", "8d", 0.198, 0, 0]], "relaxed_in": "r²SCAN+rVV10", "starting_structure": "a guess, made by putting other elements into another crystal's structure, and relaxing or resizing it with learned potentials", "slab": {"atoms": 108, "thickness_A": 21.2, "surface_cell": {"a": 8.78, "b": 15.92, "gamma": 90.0}}}, "ground_state": {"method": "r²SCAN+rVV10", "program": "dft", "energy_above_hull_meV_per_atom": 0, "magnetic_order": "none"}, "notes_on_the_results": {"notes": ["Relaxing forms new Ca–As bonds of 2.96 Å in place of severed ones.", "It moves Sb atoms by up to 1.9 Å, so the values are of a face that has rearranged, and may no longer end as it was cut.", "The face has states of its own at the Fermi level. Moments or a larger reconstruction could open a gap and lower the energy.", "In the slab's middle the Fermi level lies 0.2 eV under the crystal's gap. In a thick crystal, charge would pass between the face and the inside and bend the bands, so the ionisation energy and the affinity may be too low by about as much.", "HSE06 was run on a mesh that is coarse for a slab with no gap, so its band edges are less sure.", "The remaining notes are on the crystal's structure and ground state.", "In r²SCAN+rVV10, a gap as narrow as this crystal's is often half the real one, or less."]}, "run_times": {"this_property": ["The learned potential PET-OMat, first guess at the structure, which DFT may not use (18 atoms): 10 s on 4 vCPUs (AMD EPYC).", "The learned potential PET-OMat, screening and relaxations of candidate slabs, 3 runs (at most 128 atoms): from 47 s (1 face) to 8.1 min (13 faces) on 16 vCPUs, summing to 10 min.", "r²SCAN+rVV10 relaxation in a fixed cell, 7 runs (cell with vacuum): from 37 s (36 atoms, 9 k-points, 4 steps) to 14 min (108 atoms, 15 k-points, 6 steps) on 16 vCPUs (Intel Xeon), summing to 25 min.", "r²SCAN+rVV10 single point, 12 runs: from 8 s (36 atoms, 9 k-points, cell with vacuum) to 10 min (108 atoms, 28 k-points, cell with vacuum) on 16 vCPUs, summing to 27 min.", "r²SCAN+rVV10 single point with band energies, 2 runs (54 atoms, 16 k-points, cell with vacuum): 83 s (bands at 16 k-points) and 2.9 min (bands at 13 k-points) on 16 vCPUs (Intel Xeon).", "r²SCAN+rVV10 single point with band energies (18 atoms, 36 k-points, bands at 1 k-point): 44 s on 4 vCPUs (Intel Xeon).", "HSE06 single point with band energies (18 atoms, 36 k-points, bands at 4 k-points): 36 s on 32 vCPUs (Intel Xeon).", "HSE06 single point, 3 runs (cell with vacuum): from 3.2 min (36 atoms, 9 k-points) to 26 min (72 atoms, 6 k-points) on 16 vCPUs (Intel Xeon), summing to 33 min.", "Together these used 27 vCPU-hours.", "These runs were for 3 cuts of its faces together."]}}